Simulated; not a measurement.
{"formula": "CoAu5Zn6", "space_group": "C2/m", "property": "Bader charges", "method": {"name": "r²SCAN, with Bader's analysis of the density", "program": "our DFT code", "known_error": "In our tests on over 100 crystals, our DFT code's and VASP's mean charges of an element differed by 0.01 e in the median, and by about 0.3 e at most, in perchlorates, where our DFT code's match a calculation with all the electrons."}, "notes": ["Sites are numbered by element in the order of the structure's list, and are given only where an element's atoms differ by 0.05 e or more.", "A Bader charge is not an oxidation state: in a salt it's usually smaller, and in an alloy it also counts how the atoms share the space.", "Our own script averages the atoms' charges, and gives any maximum of the density on a bond between two like atoms of a non-metal or metalloid to those atoms.", "Electrons between the atoms, as in an electride, count as an atom's unless the density has a maximum there.", "The values leave out spin–orbit coupling.", "The remaining notes are on the crystal's structure and ground state.", "The crystal's structure is within 0.1 Å of space group Immm.", "r²SCAN puts the magnetic metals Cr, Fe and Co too low in energy beside many of their compounds, so one that has been made can seem unstable, most of all where that element is among its competing phases.", "r²SCAN can give a metal moments that are too large, or that the real one lacks, and can choose the wrong order."], "values": {"mean_charges_e": {"Co": 0.1, "Au": -0.67, "Zn": 0.54}, "charges_of_unlike_sites_e": {"Au1": -0.75, "Au2": -0.71, "Au3": -0.58}, "mean_basin_volumes_Å3": {"Co": 13.2, "Au": 19.8, "Zn": 11.5}}, "structure": {"cell": {"a": 13.725, "b": 6.45, "c": 4.306, "beta": 108.08}, "sites": [["Co", "2a", 0, 0, 0], ["Au", "2b", 0, 0.5, 0], ["Au", "4i", 0.1648, 0, 0.6653], ["Au", "4i", 0.3256, 0, 0.3254], ["Zn", "4h", 0, 0.2416, 0.5], ["Zn", "8j", 0.1588, 0.2461, 0.1592]], "relaxed_in": "r²SCAN", "starting_structure": "a calculated one from the Alexandria database"}, "ground_state": {"method": "r²SCAN", "program": "our DFT code", "energy_above_hull_meV_per_atom": 31, "magnetic_order": "antiferromagnetic"}, "run_times": {"this_property": ["Our DFT code, r²SCAN single point with Bader charges (24 atoms, 240 k-points, spin-polarised): 1.8 min on 16 vCPUs (AMD EPYC)."]}}